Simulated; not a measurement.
{"formula": "GaZrTe", "space_group": "P4/nmm", "property": "band gap", "method": {"name": "HSE06, without phonons or spin–orbit coupling, but for the values that name the coupling", "program": "dft", "known_error": "In our tests HSE06 closed several narrow gaps, of up to 0.3 eV, and an optical one of 0.75 eV. A zero can also be false where the real crystal has a lower symmetry."}, "notes": ["The calculation keeps the crystal's symmetry, so it could miss a gap that needs orbitals or charges to order, or atoms to pair."], "structure": {"origin_choice": 2, "cell": {"a": 3.873, "c": 8.8}, "sites": [["Ga", "2a", 0.75, 0.25, 0], ["Zr", "2c", 0.25, 0.25, 0.2541], ["Te", "2c", 0.25, 0.25, 0.6282]], "relaxed_in": "r²SCAN", "starting_structure": "a calculated one from the Alexandria database"}, "values": {"band_gap_eV": 0.0, "band_gap_with_spin_orbit_eV": 0.0}, "ground_state": {"method": "r²SCAN", "program": "dft", "energy_above_hull_meV_per_atom": 85, "band_gap_eV": 0.0, "band_gap_with_spin_orbit_eV": 0.0, "magnetic_order": "none"}, "notes_on_the_results": {"notes": ["When HSE06 is made self-consistent with spin–orbit coupling, there is still no gap."]}, "run_times": {"this_property": ["HSE06 single point with band energies (6 atoms, 147 k-points, bands at 11 k-points): 23 s on 16 vCPUs (Intel Xeon).", "r²SCAN+SOC single point with band energies (6 atoms, 196 k-points, with a search for the band edges over many further k-points): 9 s on 16 vCPUs (Intel Xeon).", "HSE06+SOC single point with band energies (6 atoms, 147 k-points, bands at 3 k-points): 2.0 min on 16 vCPUs (AMD EPYC).", "Together these used 40 vCPU-minutes."]}}